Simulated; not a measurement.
{"formula": "Ti2Nb2In", "space_group": "C2/m", "property": "electric field gradients and quadrupole couplings", "method": {"name": "r²SCAN", "program": "dft", "known_error": "In our tests on 74 crystals, none a known magnet or with a U, 83 quadrupole couplings lay typically 10% from the measured ones, but small ones can be far off, and in four salts with nearly degenerate d orbitals Fe's Mössbauer splittings were mostly 1.6 to 3 times too large."}, "notes": ["The gradients are for atoms at rest. Vzz is the tensor's principal value of largest size. A coupling is the size of eQVzz/h, for the isotope's tabulated quadrupole moment Q (Stone, IAEA, INDC(NDS)-0833, 2021).", "Spin–orbit coupling is left out, which can move the gradients at and beside In. In our tests it moved some heavy elements' by next to nothing, and Bi's in Bi₂Se₃ by over half.", "The gradients are those of the magnetic state, whose order, uneven filling of the orbitals or slight distortion can give a site a gradient or an asymmetry that the structure's symmetry forbids. Where it makes a site's atoms differ, the largest is given. An NQR line leaves out the hyperfine field of that order, which would split it.", "The remaining notes are on the crystal's structure and ground state.", "r²SCAN can give a metal moments that are too large, or that the real one lacks, and can choose the wrong order."], "caution": "Some of these results are doubtful; see the notes after them.", "values": {"sites": {"Ti": {"Vzz_1e21_V_per_m2": 1.72, "asymmetry": 0.71, "isotope": "49Ti", "quadrupole_coupling_size_MHz": 10.2, "highest_NQR_line_MHz": 2.08}, "Nb": {"Vzz_1e21_V_per_m2": 6.54, "asymmetry": 0.32, "isotope": "93Nb", "quadrupole_coupling_size_MHz": 50.6, "highest_NQR_line_MHz": 8.37}, "In": {"Vzz_1e21_V_per_m2": 10.9, "asymmetry": 0.36, "Vzz_axis": "towards a neighbouring In", "isotope": "115In", "quadrupole_coupling_size_MHz": 203, "highest_NQR_line_MHz": 33.5}}}, "structure": {"cell": {"a": 13.995, "b": 4.613, "c": 2.887, "beta": 97.05}, "sites": [["Ti", "4i", 0.3963, 0, 0.5369], ["Nb", "4i", 0.2066, 0, 0.8351], ["In", "2a", 0, 0, 0]], "relaxed_in": "r²SCAN", "starting_structure": "a calculated one from the Alexandria database"}, "ground_state": {"method": "r²SCAN", "program": "dft", "energy_above_hull_meV_per_atom": 66, "magnetic_order": "ferromagnetic"}, "notes_on_the_results": {"notes": ["By Löwdin's projections, In's p orbital along the axis of Vzz holds 0.76 electrons, and the two across it 0.98 each on average. These counts move charge from anions to cations, so they compare only between sites with like neighbours, and to about 0.03 electron. In our tests such counts followed large changes of a gradient, but not always those of about 10%.", "At Ti and Nb, a coarser mesh of k-points may change the gradient by up to a quarter, or by 0.04 × 10²¹ V/m² where it is small."]}, "run_times": {"this_property": ["r²SCAN single point with electric field gradients, 2 runs (5 atoms, spin-polarised): 59 s (2,250 k-points) and 2.5 min (4,536 k-points) on 16 vCPUs (Intel Xeon).", "r²SCAN single point (5 atoms, 1,152 k-points, spin-polarised): 34 s on 16 vCPUs (Intel Xeon).", "Together these used 65 vCPU-minutes."]}}